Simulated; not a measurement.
{"formula": "Sr4AlRuO8", "space_group": "Cmmm", "property": "band gap", "method": {"name": "HSE06, without phonons or spin–orbit coupling", "program": "dft", "known_error": "In our one test on a magnet of a 4d or 5d metal HSE06's gap was about 2 eV wider than the measured one, and in 44 magnetic insulators of 3d metals it missed by 0.7 eV on average."}, "notes": ["Whether the gap is direct is judged in the zone of the magnetic cell, which is twice as large as the crystal's primitive cell and folds its bands.", "The remaining notes are on the crystal's structure and ground state.", "r²SCAN can choose the wrong magnetic order, or give one to a crystal that really has none."], "caution": "The crystal's structure or ground state is in some doubt; see the notes after the results.", "structure": {"cell": {"a": 5.434, "b": 12.527, "c": 5.431}, "sites": [["Sr", "4i", 0, 0.3528, 0], ["Sr", "4j", 0, 0.1435, 0.5], ["Al", "2a", 0, 0, 0], ["Ru", "2c", 0.5, 0, 0.5], ["O", "4i", 0, 0.1541, 0], ["O", "4j", 0, 0.3408, 0.5], ["O", "8o", 0.2486, 0, 0.249]], "relaxed_in": "r²SCAN", "starting_structure": "a calculated one, made by putting other elements into a structure from the Materials Project or the Crystallography Open Database and relaxing it with the learned potential PET-OMat"}, "values": {"band_gap_eV": 2.47, "gap_type": "indirect", "least_direct_gap_eV": 2.64}, "ground_state": {"method": "r²SCAN", "program": "dft", "energy_above_hull_meV_per_atom": 0, "band_gap_eV": 1.33, "magnetic_order": "antiferromagnetic"}, "notes_on_the_results": {"notes": ["The remaining notes are on the crystal's structure and ground state.", "The ground state leaves out spin–orbit coupling, which is strong on Ru, and can change or remove the moments, and with them the order and any gap."]}, "run_times": {"this_property": ["HSE06 single point with band energies (28 atoms, 18 k-points, bands at 4 k-points, spin-polarised): 46 s on 16 vCPUs (AMD EPYC)."]}}